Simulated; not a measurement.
{"guest": "F", "face": "CoAl(110)", "about": "F in place of Co, from the face inwards. That bears on whether it gathers at the face of a growing film of CoAl, or is buried in it. The face was cut from the crystal with a = 2.84 Å, with Al and Co outermost. It's the face that NiAl and RhAl have lowest in rev-vdW-DF2, and its surface energy is 5% above that of CoAl's own lowest, (210), at the middle of the film's range of chemical potentials. In r²SCAN+rVV10 a thinner clean slab has a lower magnetic state, which isn't used.", "method": "Plane-wave PAW DFT in VASP 6.6.1, with its usual datasets at 450 eV. rev-vdW-DF2 made the structures, from the proposals of the learned potential PET-MAD. RPBE, BEEF-vdW and r²SCAN+rVV10 are single points on those, with all lengths scaled to each one's own lattice. The face is an ideal one, in a small cell with no other defect, and energies are electronic unless they say otherwise. The slab is Al36Co36, 10.1 Å thick with its lowest 24 atoms held, in a cell of 0.68 nm² by 23.5 Å. Its k-mesh is 3×3 for structures and 4×4 shifted for energies, which are extrapolated from a Gaussian smearing of 0.2 eV, and have a dipole correction. The slab's runs have no spin, and each state was tested for a magnet from one start in rev-vdW-DF2. Against rev-vdW-DF2's, lengths are +1.3% in RPBE, +0.7% in BEEF-vdW, -0.7% in r²SCAN+rVV10. The guest is counted from HF less ½ H2, in the gas, and the atom that it replaces from ferromagnetic solid Co, which needn't be in equilibrium with this compound.", "search": "One Co atom was replaced in each of 3 of its planes. At each site, PET-MAD relaxed 32 starts up to 1.5 Å off the site, and DFT the lowest one or two that stayed within 2.4 Å of it and left the other atoms on theirs. Any structure in which whole planes of the film had slid was set aside, even if lower, since these values are for the unfaulted film. The guest may be lower between the atoms, on top of the face, or where a neighbour has filled the site, none of which is sought here, and nor is any barrier.", "known_errors": ["Our check against measurements, mostly quoted ones, had only lone atoms in pure metals, with no halogen and only two on a lattice site. It added the interstitials' zero-point energies. For the deepest H's energy against the enthalpy of solution in the bulk, in 14 cases (H), rev-vdW-DF2 was off by a mean 0.11 eV (24% of their mean size), and by 21% in the changes between them, which met our mark. The first figure is 42% in RPBE, 52% in BEEF-vdW and 23% in r²SCAN+rVV10. For the face's state against the deepest, beside the enthalpy of segregation, in 15 cases (C, S, Si and H), rev-vdW-DF2 was off by a mean 0.29 eV (23% of their mean size), and by 56% in the changes between them, which missed our mark. The first figure is 25% in RPBE, 25% in BEEF-vdW and 30% in r²SCAN+rVV10. Those on a lattice site were off by 0.70 eV (50%) and 0.75 eV (79%), against measurements that we had marked beforehand as weak.", "In random samples, the differences between a case's states and tops moved by a mean 0.01 eV (1% of their mean size) and at most 0.10 eV, in 174 cases, with two more k-points each way in rev-vdW-DF2. Lone atoms' formation energies then moved by a mean 0.01 eV (1% of their mean size) and at most 0.14 eV, in 171 cases. The Bader charges' grid wasn't tested.", "Our DFT code, a second code with its own datasets, differed on the energies between states and tops by a mean 0.02 eV (1% of their mean size) and at most 0.14 eV, in 122 cases, and in r²SCAN+rVV10 by a mean 0.02 eV (1% of their mean size) and at most 0.15 eV, in 122 cases. It didn't repeat the formation energies.", "On lattice sites, a larger slab moved those differences in rev-vdW-DF2 by a mean 0.11 eV (13% of their mean size) and at most 0.53 eV, in 18 cases, and the formation energies by a mean 0.09 eV (5% of their mean size) and at most 0.59 eV, in 20 cases.", "Between the atoms, a larger slab moved those differences in rev-vdW-DF2 by a mean 0.08 eV (4% of their mean size) and at most 0.37 eV, in 9 cases, and the formation energies by a mean 0.05 eV (4% of their mean size) and at most 0.20 eV, in 9 cases.", "With three times the starts, on the same potential, 1 of 119 states and 1 of 15 tops were new or over 0.05 eV lower."], "sites": [{"site_under_the_outermost_atoms_Å": 0.2, "the_guest_lies": "beside or over the vacancy, rather than in it", "formation_energy_eV": {"rev-vdW-DF2": -0.81, "RPBE": -0.47, "BEEF-vdW": -0.68, "r²SCAN+rVV10": -1.0, "range": "0.53 eV, 72% of their mean size", "signs": "agree"}, "energy_over_that_at_4.1_Å_eV": {"rev-vdW-DF2": -3.17, "RPBE": -3.25, "BEEF-vdW": -3.28, "r²SCAN+rVV10": -3.61, "range": "0.44 eV, 13% of their mean size", "signs": "agree"}, "in_rev-vdW-DF2": {"move_off_the_site_Å": 2.23, "height_over_the_clean_face's_outermost_atoms_Å": 1.18, "nearest_neighbours_Å": {"Al": [1.77], "Co": [2.08]}, "bader_charge_e": -0.84, "largest_move_of_a_film_atom_Å": 0.13, "it_and_its_neighbours_Å": "F 0.00 0.00 1.18; Al 1.30 0.30 0.01; Co -1.26 0.96 -0.17"}}, {"site_under_the_outermost_atoms_Å": 2.1, "the_guest_lies": "beside or over the vacancy, rather than in it", "formation_energy_eV": {"rev-vdW-DF2": 1.82, "RPBE": 2.27, "BEEF-vdW": 2.07, "r²SCAN+rVV10": 2.02, "range": "0.45 eV, 22% of their mean size", "signs": "agree"}, "energy_over_that_at_4.1_Å_eV": {"rev-vdW-DF2": -0.55, "RPBE": -0.51, "BEEF-vdW": -0.54, "r²SCAN+rVV10": -0.58, "range": "0.07 eV, 13% of their mean size", "signs": "agree"}, "in_rev-vdW-DF2": {"move_off_the_site_Å": 0.88, "height_over_the_clean_face's_outermost_atoms_Å": -1.91, "nearest_neighbours_Å": {"Al": [2.09, 2.13, 2.19, 2.31], "Co": [2.12]}, "bader_charge_e": -1.0, "largest_move_of_a_film_atom_Å": 0.21, "it_and_its_neighbours_Å": "F 0.00 0.00 -1.91; Al -2.08 -0.17 -2.09; Co -0.69 2.00 -2.11; Al 1.75 1.19 -2.10; Al -0.18 0.51 0.21; Al -0.17 0.53 -4.15"}}, {"site_under_the_outermost_atoms_Å": 4.1, "the_guest_lies": "beside or over the vacancy, rather than in it", "formation_energy_eV": {"rev-vdW-DF2": 2.36, "RPBE": 2.78, "BEEF-vdW": 2.61, "r²SCAN+rVV10": 2.61, "range": "0.42 eV, 16% of their mean size", "signs": "agree"}, "in_rev-vdW-DF2": {"move_off_the_site_Å": 0.84, "height_over_the_clean_face's_outermost_atoms_Å": -4.21, "nearest_neighbours_Å": {"Al": [2.04, 2.11, 2.15, 2.26], "Co": [2.13]}, "bader_charge_e": -1.03, "largest_move_of_a_film_atom_Å": 0.13, "it_and_its_neighbours_Å": "F 0.00 0.00 -4.21; Al -0.17 0.54 -6.17; Al -2.11 -0.14 -4.09; Co -0.69 2.01 -4.11; Al 1.76 1.23 -4.10; Al -0.18 0.56 -2.02"}}], "doubts": ["Some of these results are doubtful; see the notes after them."], "notes_on_the_results": {"doubts": ["The state at 0.2 Å may be a magnet, as its test with spin gave no usable energy.", "The state at 2.1 Å isn't the lowest that was found. A structure with the guest over 2.4 Å from the site lies 1.59 eV lower, in rev-vdW-DF2 on the structures' mesh, and such structures weren't sought for themselves."]}, "run_times": ["rev-vdW-DF2 single points on a crystal at several volumes in VASP, 2 runs (2 atoms): 338 to 432 s each on 16 vCPUs (AMD EPYC).", "RPBE single points on a crystal at several volumes in VASP, 2 runs (2 atoms): 24 to 76 s each on 16 vCPUs (AMD EPYC).", "BEEF-vdW single points on a crystal at several volumes in VASP, 2 runs (2 atoms): 388 to 399 s each on 16 vCPUs (AMD EPYC).", "r²SCAN+rVV10 single points on a crystal at several volumes in VASP, 2 runs (2 atoms): 83 to 214 s each on 16 vCPUs (AMD EPYC).", "a search with the learned potential PET-MAD, 4 runs (72 atoms): 65 to 93 s each on 16 vCPUs (AMD EPYC, Intel Xeon).", "rev-vdW-DF2 relaxation of a slab in VASP, with the learned potential PET-MAD choosing the steps, 9 runs (72 atoms): 583 to 1,162 s each on 16 vCPUs (AMD EPYC, Intel Xeon).", "rev-vdW-DF2 single point on a slab in VASP, with Bader's charges by critic2, 5 runs (72 atoms): 404 to 681 s each on 16 vCPUs (AMD EPYC, Intel Xeon).", "RPBE, BEEF-vdW and r²SCAN+rVV10 single points on a slab in VASP, 4 runs (72 atoms): 2,923 to 4,288 s each on 16 vCPUs (AMD EPYC).", "rev-vdW-DF2 test for spin in VASP, 4 runs (72 atoms): 4,205 to 13,436 s each on 16 vCPUs (AMD EPYC, Intel Xeon).", "rev-vdW-DF2 relaxation of a molecule, and its single points in four functionals, in VASP, 2 runs (2 atoms): 132 to 278 s each on 16 vCPUs (AMD EPYC, Intel Xeon)."]}